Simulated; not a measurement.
{"formula": "La2AgPdO6", "space_group": "P-1", "property": "refractive index and optical absorption", "method": {"name": "r²SCAN by independent particles, moved to HSE06's gap, without excitons, local fields, phonons or spin–orbit coupling", "program": "dft", "known_error": "We have no test on magnets, and in our tests on 54 other crystals with direct gaps over 1.2 eV, it missed the refractive index measured below the gap by 3% on average."}, "notes": ["The onsets share the error of HSE06's gap. We have no test on such magnets, and in our tests on 44 magnetic insulators of 3d metals HSE06 missed the measured gap by 0.7 eV on average.", "Coordinates of k are in the reciprocal axes of the conventional cell.", "The remaining notes are on the crystal's structure and ground state.", "r²SCAN can choose the wrong magnetic order, or give one to a crystal that really has none."], "caution": "Some of these results are doubtful; see the notes after them.", "values": {"refractive_index_at_long_wavelengths": 2.86, "electronic_permittivity": 8.18, "refractive_index_at_589_nm": 3.34, "refractive_index_at_589_nm_by_polarisation": {"at 41° from a": 2.73, "at 39° from c": 3.49, "at 51° from c": 3.75}, "birefringence_at_long_wavelengths": 0.324, "birefringence_at_589_nm": 1.016, "abbe_number": null, "onset_of_direct_absorption_at_1_per_μm_eV": 1.4, "onset_above_band_gap_eV": 0.38, "onset_of_direct_absorption_at_10_per_μm_eV": 1.92, "direct_absorption_at_589_nm_per_μm": 17, "efficiency_of_an_ideal_solar_cell_0.5_μm_thick_by_direct_absorption_percent": 21.9}, "structure": {"cell": {"a": 5.66, "b": 6.126, "c": 7.798, "alpha": 90.19, "beta": 90.59, "gamma": 94.18}, "sites": [["Ag", "1a", 0, 0, 0], ["Ag", "1h", 0.5, 0.5, 0.5], ["La", "2i", 0.0101, 0.4295, 0.2493], ["La", "2i", 0.4717, 0.9262, 0.2505], ["Pd", "1b", 0, 0, 0.5], ["Pd", "1e", 0.5, 0.5, 0], ["O", "2i", 0.1129, 0.9587, 0.7419], ["O", "2i", 0.1565, 0.7225, 0.4406], ["O", "2i", 0.2132, 0.6675, 0.0465], ["O", "2i", 0.3088, 0.1766, 0.4515], ["O", "2i", 0.3262, 0.2074, 0.0583], ["O", "2i", 0.3884, 0.451, 0.757]], "relaxed_in": "r²SCAN", "starting_structure": "a guess, made by putting other elements into another crystal's structure, and relaxing or resizing it with learned potentials"}, "ground_state": {"method": "r²SCAN", "program": "dft", "energy_above_hull_meV_per_atom": 14, "magnetic_order": "ferromagnetic"}, "notes_on_the_results": {"notes": ["Every transition is moved up by 0.86 eV, which makes the least direct gap 1.31 eV, as in HSE06. The band gap in HSE06 is 1.02 eV, and without a phonon or the flip of a spin nothing is absorbed between the two.", "The transition across r²SCAN's least direct gap, at the zone-boundary point k = (0.5, −0.5, 0), is forbidden or nearly so: its Kane energy 2|p|²/m is under 0.01 eV. The first transition at that point whose mean Kane energy is 1 eV or more lies 2.86 eV higher.", "The polarisations' onsets lie close together: their spread, from where one reaches 1 per μm to where all do, is 0.05 eV.", "Up to 8 eV, the mean ε₂, smoothed, has a peak of 9.7 at 3.2 eV.", "Light of 589 nm lies above the direct gap, so the index there is the real part of a complex one, which we haven't tested and which can change fast with the wavelength. The mean index rises by 0.0624 from 656 to 486 nm, for an Abbe number of 37.4, which doesn't count, since the crystal absorbs at or near those wavelengths.", "Sunlight (AM1.5G) offers 47.1 mA/cm² above the band gap of 1.02 eV, of which a film 500 nm thick on a mirror, with no reflection at its front, absorbs 33.1 by direct transitions. With only the radiative loss of a perfect absorber with that gap, a film's efficiency would be 21.9%. That is as uncertain as the absorption near the edge.", "The shift exceeds the gap that it corrects, so the strength of the absorption near the edge is uncertain. Where that absorption is strong, the index is uncertain too, even at long wavelengths. In a magnet one shift for all transitions is crude, and those within an ion's own shell, which colour many such crystals, are missing. r²SCAN misplaces the f levels of La, so the transitions from or to them are unreliable.", "The remaining notes are on the crystal's structure and ground state.", "The crystal's relaxation began in space group P2_1/c with 20 atoms in the primitive cell, and didn't keep that symmetry.", "Without a U, the gap in r²SCAN of a compound with moments on an open d shell can be several times too narrow."]}, "run_times": {"this_property": ["HSE06 single point with band energies (20 atoms, 36 k-points, bands at 10 k-points, spin-polarised): 1.9 min on 16 vCPUs (AMD EPYC).", "r²SCAN single point with independent-particle optics, 2 runs (20 atoms, 144 k-points, spin-polarised): 78 s (1 k-point for the optics, 82 empty bands) and 29 min (117 empty bands) on 16 vCPUs (AMD EPYC).", "Together these used 8.5 vCPU-hours."]}}